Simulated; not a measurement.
{"formula": "SrPtGe2Si", "space_group": "I4mm", "property": "plasma frequency and Fermi velocity", "method": {"name": "r²SCAN", "program": "The DFT code and BoltzTraP2 26.3.1", "known_error": "In our tests on 28 metals, its plasma frequencies missed the measured ones by 13% in the median and were mostly too high, most of all in the magnets Fe and FeSn, at 1.7 and 2.6 times the measured."}, "notes": ["BoltzTraP2 interpolated the bands from 528 irreducible k-points. The sums over the Fermi surface are at 300 K, without spin–orbit coupling. The plasma frequency is Drude's, unscreened. All electrons are taken to have one mean free path λ, which isn't calculated. Correlations that make electrons heavier are left out."], "values": {"plasma_frequency_eV": 5.02, "rms_fermi_velocity_1e5_m_per_s": 7.92, "resistivity_times_mean_free_path_1e-16_ohm_m2": 16.3, "lowest_plasma_frequency_eV": 4.53, "highest_plasma_frequency_eV": 5.25, "resistivity_times_mean_free_path_along_best_axis_1e-16_ohm_m2": 15.5, "resistivity_times_mean_free_path_along_worst_axis_1e-16_ohm_m2": 18.1}, "structure": {"cell": {"a": 4.457, "c": 9.975}, "sites": [["Sr", "2a", 0, 0, 0], ["Pt", "2a", 0, 0, 0.3632], ["Ge", "4b", 0, 0.5, 0.2435], ["Si", "2a", 0, 0, 0.6008]], "relaxed_in": "r²SCAN", "starting_structure": "a calculated one from the Open Quantum Materials Database"}, "ground_state": {"method": "r²SCAN", "program": "dft", "energy_above_hull_meV_per_atom": 32, "magnetic_order": "none"}, "notes_on_the_results": {"notes": ["The plasma frequency is 5.25 eV in the ab plane and 4.53 along c, with a root mean square of 5.02. On their own k-mesh, these sums have 0.31 states per eV and atom at the Fermi level.", "The resistivity times λ is 15.5 × 10⁻¹⁶ Ω m² in the ab plane and 18.1 along c, with a harmonic mean of 16.3."]}, "run_times": {"this_property": ["r²SCAN single point with band energies, 4 runs (5 atoms, 512 k-points): from 14 s (bands at 89 k-points) to 29 s (bands at 320 k-points) on 4 vCPUs (AMD EPYC), summing to 88 s.", "r²SCAN single point with band energies (5 atoms, 512 k-points, bands at 528 k-points): 8 s on 16 vCPUs (AMD EPYC).", "BoltzTraP2, band interpolation and Boltzmann transport, 3 runs (5 atoms, 3 bands): from 6 s (180 irreducible k-points) to 9 s (528 irreducible k-points) on 4 vCPUs (AMD EPYC), summing to 22 s.", "Together these used 9.5 vCPU-minutes."]}}